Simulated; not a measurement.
{"formula": "Zn2TeSe", "space_group": "P3m1", "property": "piezoelectric response", "method": {"name": "r²SCAN+rVV10, from the Berry phases and stresses of strained cells, the Born charges and the vibrations at Γ, at 0 K, with the response to a field in r²SCAN", "program": "dft", "known_error": "In our tests of r²SCAN on three crystals like wurtzite, d₃₃ was 2 to 20% from the measured one, and a soft crystal's coefficients, or those whose electrons' and atoms' parts largely cancel, can be much further off."}, "notes": ["The coefficients are the independent ones of one domain, in Voigt's notation, with x along a and y in the plane of a and b. e is for a held strain, and d for a free crystal.", "The values leave out spin–orbit coupling.", "The remaining notes are on the crystal's structure and ground state.", "Without spin–orbit coupling, a narrow gap in r²SCAN+rVV10 of a compound of Sb, Te, Hg or Tl can be too wide as well as too narrow.", "With spin–orbit coupling a gap in r²SCAN+rVV10 is usually too narrow, so it needn't be nearer the real one than the gap without."], "caution": "The crystal's structure or ground state is in some doubt; see the notes after the results.", "values": {"largest_longitudinal_e_C_per_m2": 0.13, "largest_longitudinal_d_pC_per_N": 2.6, "largest_shear_d_pC_per_N": 5.2, "size_of_hydrostatic_d_pC_per_N": 0.0, "largest_longitudinal_g_mV_m_per_N": 30.3, "largest_thickness_coupling_k2_percent": 0.2, "largest_shear_thickness_coupling_k2_percent": 0.7, "largest_clamped_film_e31f_C_per_m2": 0.19, "largest_harvesting_figure_GPa": 0.4, "e_C_per_m2": {"e15": 0.02, "e22": -0.13, "e31": 0.0, "e33": -0.01}, "d_pC_per_N": {"d15": 1.3, "d22": -2.5, "d31": 0.0, "d33": -0.1}, "elastic_constants_GPa": {"C11": 95.3, "C12": 43.5, "C13": 33.0, "C33": 117, "C44": 21.5, "C14": -1.0}}, "structure": {"cell": {"a": 4.139, "c": 6.809}, "sites": [["Zn", "1a", 0, 0, 0], ["Zn", "1b", "1/3", "2/3", 0.4679], ["Te", "1a", 0, 0, 0.613], ["Se", "1b", "1/3", "2/3", 0.1092]], "relaxed_in": "r²SCAN+rVV10", "starting_structure": "a calculated one from the Alexandria database"}, "ground_state": {"method": "r²SCAN+rVV10", "program": "dft", "energy_above_hull_meV_per_atom": 36, "magnetic_order": "none"}, "notes_on_the_results": {"notes": ["The longitudinal e is largest in size along (x, y, z) = (0.00, −0.99, 0.12), at +0.13 C/m². Of that, −0.05 comes from the electrons with the atoms held, and +0.18 from the atoms' shifts, to which the vibration at 194 cm⁻¹ (65% Zn and 33% Te, by kinetic energy) gives +0.38.", "A plate's most nearly longitudinal thickness vibration has a coupling k² of up to 0.2%, with the plate's normal along (x, y, z) = (0.00, −0.99, 0.15). Along it, the static permittivity with the cell held is 9.7, and the stiffness against stretching is 94 GPa. A shear thickness vibration's k² is up to 0.7%, with the normal along a. Its motion is along (x, y, z) = (0.00, 0.98, −0.20), with an e of 0.12 C/m² in size and a stiffness at zero field of 26.1 GPa. The static permittivity along that normal is 9.7.", "In a film that its substrate holds in the plane, the transverse coefficient e₃₁,f, which is the charge on its faces for a stretch in the plane, is up to 0.19 C/m² in size, with the film's normal along (x, y, z) = (0.00, −1.00, 0.06). With that normal, e₃₁,f is −0.19 C/m² for a stretch along (x, y, z) = (1.00, 0.00, 0.00), against −0.05 for one across that. Of the −0.19, −0.09 comes from the electrons with the atoms held, and −0.10 from the atoms' shifts, to which the vibration at 194 cm⁻¹ (65% Zn and 33% Te, by kinetic energy) gives −0.50. The harvesting figure e₃₁,f²/ε is up to 0.4 GPa, with the normal along (x, y, z) = (0.00, −1.00, 0.06), where the film's relative permittivity is 9.7.", "In size, the largest longitudinal d is 2.6 pC/N, along (x, y, z) = (0.00, −0.99, 0.17). The largest voltage coefficient g of a plate with electrodes on its faces, which is d over the free crystal's permittivity, both along its normal, is 30.3 mV m/N, along (x, y, z) = (0.00, −0.99, 0.16). The largest shear coefficient of any cut is 5.2 pC/N in size, with the field along a, and the shear in a plane that contains the field. The hydrostatic coefficient, which is the polarisation that an equal pressure on all sides gives, is 0.0 pC/N in size. For a field along the polar axis, in whichever sense gives the larger result, the least of the three principal strain coefficients is 0.0 pC/N. That is no further from zero than its error of 0.8 pC/N, so its sign isn't settled.", "The remaining notes are on the crystal's structure and ground state.", "Another structure of this formula, one from Alexandria in space group I-42d, lies 22 meV per atom below the crystal."]}, "run_times": {"this_property": ["r²SCAN+rVV10 finite-difference Γ-point phonons with their ground state (4 atoms, 288 k-points): 19 s on 16 vCPUs (AMD EPYC).", "r²SCAN DFPT permittivity and Born charges with their ground state (4 atoms, 288 k-points, 972-point k-mesh for the density and further k-points of its own for the field's response): 58 s on 4 vCPUs (AMD EPYC).", "r²SCAN+rVV10 single point with Berry-phase polarisation, 5 runs (4 atoms, 847 k-points): 33 to 84 s each on 4 vCPUs (AMD EPYC), summing to 6.0 min.", "Together these used 33 vCPU-minutes."]}}